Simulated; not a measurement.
{"formula": "Rb4U3PuO12", "space_group": "I4/mmm", "property": "effective masses", "method": {"name": "r²SCAN+U without spin–orbit coupling or phonons, as the bare bands' conductivity masses, averaged over each edge's carriers at 300 K", "program": "The DFT code and BoltzTraP2 26.3.1"}, "notes": ["A carrier's mass is the harmonic mean over directions.", "The distance to the next band is the least at one k-point, among the states within 0.1 eV of the edge.", "The masses are averaged over magnetic domains.", "The moments are held in their order, which a real crystal may have lost at 300 K. Another order, even of nearly the same energy, can halve or double a heavy mass.", "Values are capped at 50 mₑ. A heavier mass is only rough, and the interpolation's noise can make it far too light.", "The calculated cell is nearly 8 copies of a smaller one. That folds the bands, so the next band can be the same one, brought from another wavevector.", "These masses can depend strongly on the U, and with the same U two codes differed by a quarter in one of our tests. Real carriers in such a crystal may hop as small polarons, which are left out.", "In reality an actinide's 5f bands are much changed by spin–orbit coupling and by correlation, which are left out, so the figures for any edge that is made of them are only a rough guide.", "The remaining notes are on the crystal's structure and ground state.", "A partly filled 5f shell has several states in r²SCAN, and a calculation can end in one that is up to 0.1 eV per atom above the lowest, with another gap and another ranking of the magnetic orders.", "The ground state's moments on uranium and plutonium are the spins alone, without the orbital moments that spin–orbit coupling brings. The real moments on uranium and plutonium, and their order, may be quite different, or they may vanish.", "r²SCAN puts the filled 5f levels of plutonium too high and the empty ones too low, so the real gap may be much wider than r²SCAN's, as it was by 1.5 to 2 eV in our tests of three dioxides.", "With spin–orbit coupling a gap in r²SCAN+U is usually too narrow, so it needn't be nearer the real one than the gap without.", "r²SCAN+U can choose the wrong magnetic order, or give one to a crystal that really has none.", "With a U, an order of the f orbitals can distort a crystal far more than it really does."], "caution": "Some of these results are doubtful; see the notes after them.", "values": {"electron_mass_mₑ": "over 50", "electron_masses_by_direction_mₑ": {"in the ab plane": "over 50", "along c": "over 50"}, "electron_density_of_states_mass_mₑ": 21, "effective_density_of_conduction_states_at_300_K_per_cm3": 2.4e+21, "distance_to_the_next_conduction_band_of_its_spin_eV": 0.03, "hole_mass_mₑ": "over 50", "hole_masses_by_direction_mₑ": {"in the ab plane": "over 50", "along c": "over 50"}, "hole_density_of_states_mass_mₑ": 26, "effective_density_of_valence_states_at_300_K_per_cm3": 3.4e+21, "distance_to_the_next_valence_band_of_its_spin_eV": 0.03}, "structure": {"cell": {"a": 8.671, "c": 8.68}, "sites": [["Rb", "8f", 0.25, 0.25, 0.25], ["U", "2a", 0, 0, 0], ["U", "4c", 0, 0.5, 0], ["Pu", "2b", 0, 0, 0.5], ["O", "4d", 0, 0.5, 0.25], ["O", "4e", 0, 0, 0.2363], ["O", "8i", 0.2439, 0, 0], ["O", "8j", 0.2437, 0.5, 0]], "relaxed_in": "r²SCAN+U (U = 1 eV on uranium)", "starting_structure": "a calculated one from the Alexandria database"}, "ground_state": {"method": "r²SCAN+U", "program": "dft", "energy_above_hull_meV_per_atom": 35, "magnetic_order": "antiferromagnetic"}, "notes_on_the_results": {"notes": ["Electrons: 400 mₑ in the ab plane and 150 along c, with a harmonic mean of 250. Their density-of-states mass, with all bands and valleys, is 20.8 mₑ. At the edge's own wavevector, the next band of its spin lies 0.06 eV higher. Among the states within 0.1 eV of the edge, that vertical distance falls to about 0.03 eV.", "Holes: 180 mₑ in the ab plane and 290 along c, with a harmonic mean of 210. Their density-of-states mass, with all bands and valleys, is 26.4 mₑ. At the edge's own wavevector, the next band of its spin lies 0.05 eV lower. Among the states within 0.1 eV of the edge, that vertical distance falls to about 0.03 eV.", "The gap of these bands, 1.29 eV, is well under HSE06's, 2.84, so their edges may be other states than the real ones, or have other shapes.", "A check of the slopes at some points suggests that the interpolation makes the holes about 10% too heavy.", "The remaining notes are on the crystal's structure and ground state.", "The crystal's relaxation began in space group Im-3m with 20 atoms in the primitive cell, and didn't keep that symmetry.", "The ground state's band edges weren't searched for again with spin–orbit coupling, so its gap with that may be too wide."], "on_the_method": {"known_error": "We have no test on magnets or on bands as narrow as its electrons' and holes', whose masses depend strongly on the functional and the U, and whose real carriers often hop as small polarons."}}, "run_times": {"this_property": ["r²SCAN+U single point with band energies, 7 runs (40 atoms, 54 k-points, spin-polarised): from 3.4 min (bands at 26 k-points) to 9.5 min (bands at 144 k-points) on 16 vCPUs (Intel Xeon), summing to 52 min.", "BoltzTraP2, band interpolation and Boltzmann transport (40 atoms, 26 bands, 134 irreducible k-points): 5 s on 4 vCPUs (Intel Xeon).", "Together these used 14 vCPU-hours."]}}